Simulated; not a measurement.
{"formula": "Mg2InSbO6", "space_group": "R3", "property": "relaxed structure and formation energy", "method": {"name": "r²SCAN", "program": "dft", "known_error": "On oxides and halides in our tests, it missed measured formation enthalpies by 0.07 eV per atom and volumes by 1% on average. Its competing phases and elements may have used one too. Put on one zero, their energies agreed within 0.13 meV per atom in nine of ten, but about one magnetic run in fifty ended in another state."}, "notes": ["A learned potential took the relaxation's first steps, and DFT finished it. No distortion of lower symmetry was looked for, except any that an order of spins or orbitals brings, so the crystal may be unstable against one.", "The values with spin–orbit coupling rest on a further run, with no atom moved. All the others leave it out.", "The hull is built from a list of measured and predicted phases of these elements, in the same method. Most of those were relaxed by a learned potential and then loosely by DFT, which in a few left the potential's cell as it was.", "A label such as Mg1 counts that element's sites, in the structure's order.", "Our list of phases has no other structure of this formula, so none was compared.", "The gap in r²SCAN is typically 20 to 30% too narrow, by our tests."], "values": {"formation_energy_eV_per_atom": -2.247, "energy_above_hull_meV_per_atom": 0, "cohesive_energy_eV_per_atom": 4.79, "band_gap_eV": 3.08, "gap_is_direct": false, "least_direct_gap_eV": 3.19, "density_g_per_cm3": 5.65, "volume_Å3_per_atom": 11.21, "magnetic_order": "none", "formation_energy_with_spin_orbit_eV_per_atom": -2.242, "band_gap_with_spin_orbit_eV": 3.08, "least_direct_gap_with_spin_orbit_eV": 3.19, "dimensions_of_bonding": 3, "is_polar": true, "nearest_neighbours_Å": {"Sb–O": 1.98, "Mg–O": 2.02, "In–O": 2.1}, "neighbours": {"Mg1": "6 O (3 at 2.02 and 3 at 2.17 Å) [MgO₆ octahedron, angles 81 to 104°]", "Mg2": "6 O (3 at 2.05 and 3 at 2.19 Å) [MgO₆ octahedron, angles 74 to 104°]", "In": "6 O (3 at 2.10 and 3 at 2.26 Å) [InO₆ octahedron, angles 78 to 104°]", "Sb": "6 O (3 at 1.98 and 3 at 2.03 Å) [SbO₆ octahedron, angles 81 to 100°]", "O1": "2 Mg at 2.02 and 2.19 Å, 1 Sb at 2.03 Å and 1 In at 2.10 Å", "O2": "1 Sb at 1.98 Å, 2 Mg at 2.05 and 2.17 Å and 1 In at 2.26 Å"}, "shortest_distances_of_other_pairs_Å": {"Mg–Sb": 2.91, "Mg–In": 2.97, "In–Sb": 3.75, "Mg–Mg": 3.79}, "lowest_mixture_of_other_formulas": [{"formula": "Mg4Sb2O9", "space_group": "P-3c1", "share_of_atoms": 0.75, "formation_energy_eV_per_atom": -2.375, "structure_is_from": "Alexandria"}, {"formula": "In2O3", "space_group": "Ia-3", "share_of_atoms": 0.25, "formation_energy_eV_per_atom": -1.851, "structure_is_from": "the Materials Project"}], "energy_above_that_mixture_meV_per_atom": -3}, "measured": ["Measured on Mg2InSbO6 (rhombohedral Mg3TeO6 type, R-3): density 5.43 g/cm³ (X-ray density)."], "structure": {"cell": {"a": 5.248, "c": 14.098}, "sites": [["Mg", "3a", 0, 0, 0], ["Mg", "3a", 0, 0, 0.4945], ["In", "3a", 0, 0, 0.2109], ["Sb", "3a", 0, 0, 0.7011], ["O", "9b", 0.0105, 0.7154, 0.6064], ["O", "9b", 0.0281, 0.345, 0.7673]], "relaxed_in": "r²SCAN", "before_relaxation": {"source": "a calculated one, made by putting other elements into a structure from the Materials Project or the Crystallography Open Database and relaxing it with the learned potential PET-OMat", "space_group": "R3", "cell": {"a": 5.312, "c": 14.294}, "sites": [["Mg", "3a", 0, 0, 0], ["Mg", "3a", 0, 0, 0.4941], ["In", "3a", 0, 0, 0.2113], ["Sb", "3a", 0, 0, 0.701], ["O", "9b", 0.0116, 0.716, 0.606], ["O", "9b", 0.0278, 0.3458, 0.7669]]}}, "notes_on_the_results": {"notes": ["Through its 6 O, Mg1 shares a face with 1 In, edges with 3 Sb, and corners with 6 Mg (Mg–O–Mg 127 to 134°) and 3 In. Through its 6 O, Mg2 shares a face with 1 Sb, edges with 3 In, and corners with 6 Mg (Mg–O–Mg 127 to 134°) and 3 Sb. Through its 6 O, In shares a face with 1 Mg, edges with 3 Mg, and corners with 3 Mg and 6 Sb. Through its 6 O, Sb shares a face with 1 Mg, edges with 3 Mg, and corners with 3 Mg and 6 In.", "The formation energy is relative to hcp Mg, tetragonal In, rhombohedral Sb and O₂ molecules.", "The relaxed crystal is itself among the listed phases, one from Alexandria.", "No moments survive from a start with parallel spins.", "The band gap is indirect, from a point near k = (0, 0, 0.54) to Γ. At their nearest, the two edges' k-points lie 0.24 Å⁻¹ apart. The least direct gap lies at Γ. Here k is in the reciprocal axes of the conventional cell."]}, "run_times": {"relaxation_and_ground_state": ["r²SCAN single point, 3 runs (10 atoms): from 6 s (98 k-points, spin-polarised) to 14 s (7×7×7 k-mesh) on 4 vCPUs, summing to 27 s.", "r²SCAN relaxation (10 atoms, 98 k-points, 5 steps): 17 s on 4 vCPUs (Intel Xeon Platinum 8124M).", "r²SCAN single point with band energies, 2 runs (10 atoms, 98 k-points): 9 s (bands at 10 k-points) and 16 s (bands at 91 k-points) on 4 vCPUs (AMD EPYC).", "r²SCAN+SOC single point with band energies (10 atoms, 4×4×4 k-mesh, bands at 9 k-points): 16 s on 4 vCPUs (AMD EPYC).", "Together these used 5.7 vCPU-minutes."]}}